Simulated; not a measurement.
{"material": "WSe₂ on Mo₀.₂₅W₀.₇₅Se₂", "family": "stacked monolayers of transition-metal dichalcogenides", "design": {"first": "Mo0.25W0.75Se2", "second": "WSe2"}, "what": "The band offsets of one monolayer on another. The barrier for an electron is the second sheet's conduction edge less the first's, and for a hole the first's valence edge less the second's. Where a sheet's two faces are of different elements, the one named last faces the other sheet. A polar sheet's free structure may be given either way up. No sheet's stability was tested. Structures are Cartesian, in Å.", "method": "Each free sheet is relaxed in r²SCAN+rVV10 within its structure type, after a rough relaxation in PBEsol. Its band edges against the vacuum are HSE06's, with r²SCAN's shift by spin–orbit coupling. A slightly strained common cell, relaxed in r²SCAN+rVV10, adds the dipole that joining makes. It stands for a twisted or incommensurate stack, on which the spacing and binding depend. The sheets' mixing of states and screening of each other are left out, as are excitons, and an alloy is one ordered cell. All is in VASP, without spin polarisation.", "check_against_measurements": {"summary": "Five measured barriers for electrons, all between dichalcogenides of Mo, W or Pt, were missed by 0.07 eV on average, and the difference between two that share a sheet by 0.13 eV, against 0.29 for predicting no change. Three are differences of excitons' energies that neglect their binding, so are probably too small (Baranowski 2017, Catanzaro 2023, Zhao 2024), one is converted from a valence offset (Li 2021, with Goryca 2019's gaps), and the only one from tunnelling spectra was missed by 0.26 eV (Zhang 2025). No polar sheet, no sheet of Zr, Hf or Pd, and no gap or binding energy was checked.", "properties": {"barrier for electrons": {"bar": "missed, with only five measured junctions and four independent changes, where it asks for six of each (their error in a change was 0.13 eV, against 0.29 for predicting none)", "least_change_taken_as_resolved": "0.3 eV"}}, "failed": {"barrier for holes": "an error in a change of 1.12 eV, against a bar of 0.35 and 1.07 for predicting no change, mostly through three doubtful measurements among nine"}}, "caution": "Some of these results are doubtful; see the notes after them.", "first": {"name": "Mo0.25W0.75Se2", "formula": "MoW3Se8", "structure_type": "trigonal prisms, with the metals ordered in a 2×2 cell", "edges_against_the_facing_vacuum_eV": {"r2SCAN": {"valence": -5.37, "conduction": -3.743}, "HSE06": {"valence": -5.562, "conduction": -3.591}, "HSE06_with_spin_orbit_shift": {"valence": -5.36, "conduction": -3.618}}, "edges_in_this_cell's_zone": ["K", "K"], "gap_eV": 1.741, "least_direct_gap_eV": 1.741, "vacuum_rise_from_far_to_facing_side_eV": -0.0, "before_relaxing": {"symbols": ["Se", "Mo", "Se", "Se", "W", "Se", "Se", "W", "Se", "Se", "W", "Se"], "cell": [[6.7072, 0.0, 0.0], [-3.3536, 5.808606, 0.0], [0.0, 0.0, 17.349461]], "positions": [[-0.0, 1.936202, 7.0], [0.0, 0.0, 8.674731], [-0.0, 1.936202, 10.349461], [-1.6768, 4.840505, 7.0], [-1.6768, 2.904303, 8.674731], [-1.6768, 4.840505, 10.349461], [3.3536, 1.936202, 7.0], [3.3536, 0.0, 8.674731], [3.3536, 1.936202, 10.349461], [1.6768, 4.840505, 7.0], [1.6768, 2.904303, 8.674731], [1.6768, 4.840505, 10.349461]]}, "relaxed": {"symbols": ["Se", "Mo", "Se", "Se", "W", "Se", "Se", "W", "Se", "Se", "W", "Se"], "cell": [[6.612208, 0.0, 0.0], [-3.306104, 5.72634, 0.0], [0.0, 0.0, 17.330514]], "positions": [[-0.0, 1.909514, 7.0], [-0.0, 0.0, 8.665257], [-0.0, 1.909514, 10.330514], [-1.652416, 4.771583, 7.0], [-1.647469, 2.866394, 8.665257], [-1.652416, 4.771583, 10.330514], [3.306104, 1.90878, 7.003111], [-0.0, 5.719893, 8.665257], [3.306104, 1.90878, 10.327403], [1.652416, 4.771583, 7.0], [1.647469, 2.866394, 8.665257], [1.652416, 4.771583, 10.330514]]}}, "second": {"name": "WSe2", "formula": "WSe2", "structure_type": "trigonal prisms, like MoS₂", "edges_against_the_facing_vacuum_eV": {"r2SCAN": {"valence": -5.308, "conduction": -3.622}, "HSE06": {"valence": -5.493, "conduction": -3.472}, "HSE06_with_spin_orbit_shift": {"valence": -5.248, "conduction": -3.527}}, "edges_in_this_cell's_zone": ["K", "K"], "gap_eV": 1.72, "least_direct_gap_eV": 1.72, "vacuum_rise_from_far_to_facing_side_eV": -0.0, "before_relaxing": {"symbols": ["Se", "W", "Se"], "cell": [[3.3667, 0.0, 0.0], [-1.68335, 2.915648, 0.0], [0.0, 0.0, 17.362545]], "positions": [[-0.0, 1.943765, 7.0], [0.0, 0.0, 8.681272], [-0.0, 1.943765, 10.362545]]}, "relaxed": {"symbols": ["Se", "W", "Se"], "cell": [[3.304491, 0.0, 0.0], [-1.652245, 2.861773, 0.0], [0.0, 0.0, 17.333978]], "positions": [[-0.0, 1.907849, 7.0], [-0.0, 0.0, 8.666989], [-0.0, 1.907849, 10.333978]]}}, "alignment": "type II, with electrons in Mo₀.₂₅W₀.₇₅Se₂ and holes in WSe₂, 1.65 eV apart", "barriers_from_first_into_second_eV": {"electron": 0.069, "hole": -0.09}, "stack": {"principal_strains": [[0.0204, 0.0204], [-0.0192, -0.0192]], "spacing_A": 3.55, "rigid_binding_meV_per_A2": 17.48, "rise_of_second_sheet_by_the_dipole_eV": -0.022, "before_relaxing": {"symbols": ["Se", "Mo", "Se", "Se", "W", "Se", "Se", "W", "Se", "Se", "W", "Se", "Se", "Mo", "Se", "Se", "W", "Se", "Se", "W", "Se", "Se", "W", "Se", "Se", "Mo", "Se", "Se", "W", "Se", "Se", "W", "Se", "Se", "W", "Se", "Se", "W", "Se", "Se", "W", "Se", "Se", "W", "Se", "Se", "W", "Se", "Se", "W", "Se", "Se", "W", "Se", "Se", "W", "Se", "Se", "W", "Se", "Se", "W", "Se", "Se", "W", "Se", "Se", "W", "Se", "Se", "W", "Se", "Se", "W", "Se"], "cell": [[11.685878, 0.0, 0.0], [5.84294, 10.120266, 0.0], [0.0, 0.0, 23.940492]], "positions": [[1.948395, 0.0, 7.0], [0.0, 0.0, 8.665257], [1.948395, 0.0, 10.330514], [4.868741, 1.686062, 7.0], [2.924759, 1.681014, 8.665257], [4.868741, 1.686062, 10.330514], [7.790586, 6.746844, 7.003111], [5.836361, 0.0, 8.665257], [7.790586, 6.746844, 10.327403], [10.711681, 8.434204, 7.0], [8.767699, 8.439252, 8.665257], [10.711681, 8.434204, 10.330514], [7.791334, 3.373422, 7.0], [5.842939, 3.373422, 8.665257], [7.791334, 3.373422, 10.330514], [10.711681, 5.059484, 7.0], [8.767698, 5.054437, 8.665257], [10.711681, 5.059484, 10.330514], [7.790585, 0.0, 7.003111], [11.6793, 3.373422, 8.665257], [7.790585, 0.0, 10.327403], [10.71168, 1.68736, 7.0], [8.767698, 1.692408, 8.665257], [10.71168, 1.68736, 10.330514], [13.634273, 6.746844, 7.0], [11.685878, 6.746844, 8.665257], [13.634273, 6.746844, 10.330514], [4.868742, 8.432906, 7.0], [14.610637, 8.427859, 8.665257], [4.868742, 8.432906, 10.330514], [1.947647, 3.373422, 7.003111], [5.836361, 6.746844, 8.665257], [1.947647, 3.373422, 10.327403], [4.868742, 5.060782, 7.0], [2.924759, 5.06583, 8.665257], [4.868742, 5.060782, 10.330514], [15.142076, 6.138362, 16.940492], [15.591533, 7.95482, 15.273503], [15.142076, 6.138362, 13.606514], [11.995878, 6.916844, 16.940492], [12.445335, 8.733302, 15.273503], [11.995878, 6.916844, 13.606514], [12.894792, 3.802916, 16.940492], [13.344249, 5.619374, 15.273503], [12.894792, 3.802916, 13.606514], [8.849681, 7.695326, 16.940492], [9.299137, 9.511784, 15.273503], [8.849681, 7.695326, 13.606514], [9.748594, 4.581398, 16.940492], [10.198051, 6.397856, 15.273503], [9.748594, 4.581398, 13.606514], [10.647508, 1.46747, 16.940492], [11.096964, 3.283928, 15.273503], [10.647508, 1.46747, 13.606514], [6.602396, 5.35988, 16.940492], [7.051853, 7.176338, 15.273503], [6.602396, 5.35988, 13.606514], [7.50131, 2.245952, 16.940492], [7.950767, 4.06241, 15.273503], [7.50131, 2.245952, 13.606514], [14.243163, 9.25229, 16.940492], [8.84968, 0.948482, 15.273503], [14.243163, 9.25229, 13.606514], [4.355112, 3.024434, 16.940492], [4.804569, 4.840892, 15.273503], [4.355112, 3.024434, 13.606514], [11.096965, 10.030772, 16.940492], [5.703482, 1.726964, 15.273503], [11.096965, 10.030772, 13.606514], [2.107828, 0.688988, 16.940492], [2.557284, 2.505446, 15.273503], [2.107828, 0.688988, 13.606514], [5.703483, 8.473808, 16.940492], [0.31, 0.17, 15.273503], [5.703483, 8.473808, 13.606514]]}, "relaxed": {"symbols": ["Se", "Mo", "Se", "Se", "W", "Se", "Se", "W", "Se", "Se", "W", "Se", "Se", "Mo", "Se", "Se", "W", "Se", "Se", "W", "Se", "Se", "W", "Se", "Se", "Mo", "Se", "Se", "W", "Se", "Se", "W", "Se", "Se", "W", "Se", "Se", "W", "Se", "Se", "W", "Se", "Se", "W", "Se", "Se", "W", "Se", "Se", "W", "Se", "Se", "W", "Se", "Se", "W", "Se", "Se", "W", "Se", "Se", "W", "Se", "Se", "W", "Se", "Se", "W", "Se", "Se", "W", "Se", "Se", "W", "Se"], "cell": [[11.685878, 0.0, 0.0], [5.84294, 10.120266, 0.0], [0.0, 0.0, 24.219507]], "positions": [[1.950012, -1.2e-05, 7.0003], [-0.000412, -0.000595, 8.64265], [1.949511, -0.004002, 10.284799], [4.867707, 1.684553, 7.00077], [2.925928, 1.679033, 8.64398], [4.868999, 1.682527, 10.290155], [7.790426, 6.746833, 7.004918], [5.834636, -7.6e-05, 8.643928], [7.789772, 6.74632, 10.286044], [10.710683, 8.435813, 7.000772], [8.768323, 8.439425, 8.644003], [10.710926, 8.435, 10.290909], [7.793188, 3.373428, 7.000668], [5.842892, 3.373655, 8.645012], [7.79425, 3.376963, 10.288863], [10.710814, 5.057741, 7.000539], [8.768685, 5.053828, 8.644406], [10.713698, 5.060284, 10.287841], [7.790738, 0.000179, 7.004683], [11.678884, 3.373931, 8.643355], [7.787932, 0.002341, 10.284012], [10.710819, 1.688896, 7.0], [8.76775, 1.694405, 8.643655], [10.711363, 1.690396, 10.281483], [13.63628, 6.746854, 7.000748], [11.686326, 6.747211, 8.643722], [13.635539, 6.747121, 10.290463], [4.86788, 8.431431, 7.000417], [14.610419, 8.427037, 8.643984], [4.863591, 8.431177, 10.286138], [1.947635, 3.373276, 7.00457], [5.834619, 6.74652, 8.644884], [1.951175, 3.371481, 10.282037], [4.867843, 5.062425, 7.000895], [14.611923, 5.06708, 8.644694], [4.867229, 5.061786, 10.291438], [15.142058, 6.138258, 17.218768], [15.592297, 7.953867, 15.528348], [15.143201, 6.138105, 13.834782], [11.995664, 6.916937, 17.218276], [12.445466, 8.732801, 15.526855], [11.994556, 6.916467, 13.834047], [12.894629, 3.802877, 17.218889], [13.343921, 5.620765, 15.527624], [12.891556, 3.805075, 13.839831], [8.849865, 7.695274, 17.21843], [9.299977, 9.511972, 15.527559], [8.850498, 7.696163, 13.835389], [9.748341, 4.58122, 17.21907], [10.197877, 6.397323, 15.527177], [9.745278, 4.579563, 13.836591], [10.647413, 1.467579, 17.219507], [11.095576, 3.284461, 15.530114], [10.646884, 1.465789, 13.844544], [6.602848, 5.359631, 17.218566], [7.052985, 7.17553, 15.528395], [6.602587, 5.359236, 13.834048], [7.501213, 2.246511, 17.218493], [7.949936, 4.061958, 15.527465], [7.500312, 2.243167, 13.836693], [14.243033, 9.25208, 17.218898], [8.8486, 0.947232, 15.529535], [14.245507, 9.249075, 13.837759], [4.355002, 3.02472, 17.218711], [4.805071, 4.841534, 15.527654], [4.354524, 3.027158, 13.835332], [11.096665, 10.030341, 17.218622], [5.702871, 1.726578, 15.52785], [11.097704, 10.031808, 13.834429], [2.107972, 0.688937, 17.219286], [2.557427, 2.507094, 15.528953], [2.109057, 0.693191, 13.840691], [5.703392, 8.473973, 17.219108], [0.31127, 0.170226, 15.530505], [5.707597, 8.473726, 13.840056]]}}, "notes_on_the_results": {"warnings": ["One barrier is too near zero for this method to settle the type of alignment."]}, "run_times": ["r²SCAN+rVV10 relaxation of a free sheet in VASP, on 5×5 k-points (12 atoms): 1,247 s on 16 vCPUs (Intel Xeon).", "r²SCAN and HSE06 bands of a free sheet in VASP, on 6×6 k-points (12 atoms): 261 s on 60 vCPUs (Intel Xeon).", "r²SCAN bands of a free sheet with spin–orbit coupling in VASP, on 6×6 k-points (12 atoms): 199 s on 60 vCPUs (Intel Xeon).", "r²SCAN+rVV10 relaxation of a free sheet in VASP, on 10×10 k-points (3 atoms): 314 s on 16 vCPUs (Intel Xeon).", "r²SCAN and HSE06 bands of a free sheet in VASP, on 18×18 k-points (3 atoms): 209 s on 16 vCPUs (Intel Xeon).", "r²SCAN bands of a free sheet with spin–orbit coupling in VASP, on 36×36 k-points (3 atoms): 575 s on 16 vCPUs (AMD EPYC).", "r²SCAN+rVV10 search for the stack's spacing in VASP, on 2×2 k-points (75 atoms): 1,422 s on 60 vCPUs (Intel Xeon).", "r²SCAN+rVV10 relaxation of the stack in VASP, on 2×2 k-points (75 atoms): 720 s on 60 vCPUs (Intel Xeon).", "r²SCAN+rVV10 energy and dipole of the stack in VASP, on 2×2 k-points (75 atoms): 386 s on 60 vCPUs (Intel Xeon).", "r²SCAN+rVV10 energy and dipole of the stack's lower sheet in VASP, on 2×2 k-points (36 atoms): 715 s on 60 vCPUs (AMD EPYC).", "r²SCAN+rVV10 energy and dipole of the stack's upper sheet in VASP, on 2×2 k-points (39 atoms): 248 s on 60 vCPUs (Intel Xeon)."]}